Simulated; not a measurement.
{"formula": "C7H3NO6U", "space_group": "P2_12_12_1", "property": "electric field gradients and quadrupole couplings", "method": {"name": "r²SCAN+rVV10", "program": "dft", "known_error": "In our tests on 74 crystals, 83 quadrupole couplings of various elements lay typically 10% from the measured ones, and within 25% four times in five, though small ones can be far off."}, "notes": ["The gradients are for atoms at rest. Vzz is the tensor's principal value of largest size. A coupling is the size of eQVzz/h, for the isotope's tabulated quadrupole moment Q (Stone, IAEA, INDC(NDS)-0833, 2021). A site's number counts its element's sites in the structure's order. The gradients are calculated with harder PAW data than usual, which can change the gradients at elements other than U by about a tenth.", "Spin–orbit coupling is left out, which can move the gradients at and beside U. In our tests it moved some heavy elements' by next to nothing, and Bi's in Bi₂Se₃ by over half.", "Our tests had no ²H, and no ¹⁴N in a molecule. Where water or a CH₃, NH₃ or NH₄ group turns, a measured coupling is an average, and can be far smaller.", "The remaining notes are on the crystal's structure and ground state.", "Where empty 5f levels set the gap, that in r²SCAN+rVV10 can be far narrower than a hybrid functional's, and we haven't tested it against measurement.", "With spin–orbit coupling a gap in r²SCAN+rVV10 is usually too narrow, so it needn't be nearer the real one than the gap without."], "caution": "The crystal's structure or ground state is in some doubt; see the notes after the results.", "structure": {"cell": {"a": 5.395, "b": 8.446, "c": 19.752}, "sites": [["U", "4a", 0.0448, 0.2365, 0.3735], ["C", "4a", 0.0002, 0.3026, 0.9347], ["C", "4a", 0.0166, 0.7116, 0.6238], ["C", "4a", 0.0917, 0.2672, 0.8169], ["C", "4a", 0.1257, 0.4459, 0.9318], ["C", "4a", 0.1508, 0.5596, 0.9895], ["C", "4a", 0.1701, 0.5106, 0.2585], ["C", "4a", 0.2127, 0.4122, 0.8186], ["O", "4a", 0.0528, 0.5277, 0.0457], ["O", "4a", 0.0778, 0.3756, 0.2676], ["O", "4a", 0.1765, 0.5814, 0.2026], ["O", "4a", 0.1818, 0.8675, 0.8513], ["O", "4a", 0.2289, 0.3164, 0.4766], ["O", "4a", 0.2235, 0.8496, 0.1081], ["N", "4a", 0.2296, 0.4987, 0.8749], ["H", "4a", 0.0831, 0.7659, 0.518], ["H", "4a", 0.0843, 0.2016, 0.7699], ["H", "4a", 0.1126, 0.5993, 0.6234]], "relaxed_in": "r²SCAN+rVV10", "starting_structure": "a measured one from the Crystallography Open Database"}, "values": {"sites": {"U": {"Vzz_1e21_V_per_m2": 108, "asymmetry": 0.14, "Vzz_axis": "towards a neighbouring O"}, "C1": {"Vzz_1e21_V_per_m2": 4.09, "asymmetry": 0.1}, "C2": {"Vzz_1e21_V_per_m2": 4.96, "asymmetry": 0.14}, "C3": {"Vzz_1e21_V_per_m2": 4.37, "asymmetry": 0.12}, "C4": {"Vzz_1e21_V_per_m2": 3.07, "asymmetry": 0.65}, "C5": {"Vzz_1e21_V_per_m2": 4.51, "asymmetry": 0.16}, "C6": {"Vzz_1e21_V_per_m2": 4.53, "asymmetry": 0.16}, "C7": {"Vzz_1e21_V_per_m2": 2.97, "asymmetry": 0.68}, "O1": {"Vzz_1e21_V_per_m2": -11.6, "asymmetry": 0.66, "isotope": "17O", "quadrupole_coupling_size_MHz": 7.2, "highest_NQR_line_MHz": 2.01}, "O2": {"Vzz_1e21_V_per_m2": -11.6, "asymmetry": 0.64, "isotope": "17O", "quadrupole_coupling_size_MHz": 7.2, "highest_NQR_line_MHz": 2.02}, "O3": {"Vzz_1e21_V_per_m2": -12.8, "asymmetry": 0.63, "isotope": "17O", "quadrupole_coupling_size_MHz": 7.9, "highest_NQR_line_MHz": 2.22}, "O4": {"Vzz_1e21_V_per_m2": 0.32, "asymmetry": 0.35, "isotope": "17O", "quadrupole_coupling_size_MHz": 0.199, "highest_NQR_line_MHz": 0.058}, "O5": {"Vzz_1e21_V_per_m2": -11.3, "asymmetry": 0.72, "isotope": "17O", "quadrupole_coupling_size_MHz": 7.0, "highest_NQR_line_MHz": 1.94}, "O6": {"Vzz_1e21_V_per_m2": 0.56, "asymmetry": 0.39, "isotope": "17O", "quadrupole_coupling_size_MHz": 0.345, "highest_NQR_line_MHz": 0.1}, "N": {"Vzz_1e21_V_per_m2": -7.32, "asymmetry": 0.27, "isotope": "14N", "quadrupole_coupling_size_MHz": 3.62, "highest_NQR_line_MHz": 2.95}, "H1": {"Vzz_1e21_V_per_m2": 2.76, "asymmetry": 0.04, "isotope": "2H", "quadrupole_coupling_size_MHz": 0.19, "highest_NQR_line_MHz": 0.145}, "H2": {"Vzz_1e21_V_per_m2": 2.76, "asymmetry": 0.05, "isotope": "2H", "quadrupole_coupling_size_MHz": 0.191, "highest_NQR_line_MHz": 0.145}, "H3": {"Vzz_1e21_V_per_m2": 2.68, "asymmetry": 0.05, "isotope": "2H", "quadrupole_coupling_size_MHz": 0.185, "highest_NQR_line_MHz": 0.141}}}, "ground_state": {"method": "r²SCAN+rVV10", "program": "dft", "energy_above_hull_meV_per_atom": 175, "magnetic_order": "none"}, "notes_on_the_results": {"notes": ["Among the atoms of U, Vzz lies along 4 different directions.", "The remaining notes are on the crystal's structure and ground state.", "The ground state's band edges weren't searched for again with spin–orbit coupling, so its gap with that may be too wide."]}, "run_times": {"this_property": ["r²SCAN+rVV10 single point with electric field gradients (72 atoms, 48 k-points, 800 eV cutoff): 5.2 min on 16 vCPUs (AMD EPYC)."]}}